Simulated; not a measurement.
{"formula": "Mg3Pt4Al7", "space_group": "C2/m", "property": "orbital make-up of the electronic states", "method": {"name": "r²SCAN, with Löwdin's projections of the states", "program": "our DFT code", "known_error": "In our tests on 61 crystals, our DFT code and VASP agreed within 0.05 eV on a centre and 1 point on a share nine times in ten, but another choice of orbitals often changes a share by 10 to 60% of itself, and typically moves a centre by 0.1 eV, or by 0.3 for an early metal's d and 0.7 for a metal's p."}, "notes": ["Our DFT code projects the states on free atoms' orbitals, made orthogonal by Löwdin's method, and our own script averages over energy, so counts and shares are approximate.", "A shell's centre is the mean energy of the middle 80% of its filled states, over all its element's atoms, and its marks are the means around their 10% and 90% points. Its count includes its share of the bonds, so a formally empty shell has one too.", "Energies are from the Fermi level, and states are counted down to −12 eV, or −17 for Al 3p. A shell may have gaps between its marks, so its centre is a mean and needn't be a level. Weight in a distant band can pull a mark far out, and the centre too.", "Densities of states are of both spins, and are converged to about 5%, except beside narrow peaks and in dips. Those at the Fermi level are averaged over about 0.1 eV, so beside a steep edge they take in its tail.", "The rest of the states lies in shells that aren't named, such as most elements' outer s, or in no orbital, as between the atoms. Most metals' empty p shells aren't projected on, so their neighbours' counts and shares take in part of that weight.", "These states are calculated without spin–orbit coupling, which would split Pt 5d."], "values": {"filled_shells": {"Pt 5d": {"electrons_per_atom": 9.2, "centre_eV": -4.33, "lower_mark_eV": -5.8, "upper_mark_eV": -2.7}, "Al 3p": {"electrons_per_atom": 2.4, "centre_eV": -4.03, "lower_mark_eV": -7.9, "upper_mark_eV": -0.7}}, "states_at_the_fermi_level_per_eV_per_atom": 0.32, "mean_states_per_eV_per_atom_in_ranges_from_the_fermi_level": {"−1.5 to 0 eV": 0.34, "−0.3 to 0 eV": 0.32, "0 to 0.3 eV": 0.34, "0 to 1.5 eV": 0.31}, "shares_at_the_fermi_level_percent": {"Al 3p": 54, "Pt 5d": 17, "the rest": 29}, "states_at_the_fermi_level_per_eV_per_atom_of_its_element": {"Pt 5d": 0.19, "Al 3p": 0.35}}, "structure": {"cell": {"a": 14.537, "b": 4.109, "c": 9.291, "beta": 121.21}, "sites": [["Mg", "2a", 0, 0, 0], ["Mg", "4i", 0.3124, 0, 0.3054], ["Pt", "4i", 0.1114, 0, 0.8209], ["Pt", "4i", 0.3275, 0, 0.7227], ["Al", "2c", 0, 0, 0.5], ["Al", "4i", 0.1626, 0, 0.4218], ["Al", "4i", 0.3165, 0, 0.9825], ["Al", "4i", 0.4921, 0, 0.7077]], "relaxed_in": "r²SCAN", "starting_structure": "a calculated one from the Alexandria database"}, "ground_state": {"method": "r²SCAN", "program": "our DFT code", "energy_above_hull_meV_per_atom": 103, "magnetic_order": "none"}, "notes_on_the_results": {"notes": ["Within 1.5 eV of the Fermi level the density of states, per eV and atom and averaged over about 0.1 eV, is highest (0.36) at −0.75 eV. Within 1.5 eV of the Fermi level it is lowest (0.27) at +1.10 eV."]}, "run_times": {"this_property": ["Our DFT code, r²SCAN single point with density of states (14 atoms, 10×10×10 k-mesh, 18×18×18 k-mesh for the density of states): 2.3 min on 16 vCPUs (AMD EPYC)."]}}